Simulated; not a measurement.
{"formula": "CaTiN2", "space_group": "Pmmn", "property": "quasiparticle band gap", "method": {"name": "G₀W₀ from r²SCAN with the DFT code's correction for the incomplete basis, without phonons or spin–orbit coupling", "program": "The DFT code, with the basis correction from", "known_error": "In our tests on 28 compounds of Ti, V or Cr, G₀W₀ from r²SCAN with the basis correction and the self-energy's diagonal alone missed 9 measured band gaps by 0.3 eV on average (by 6% in the median) and by 0.9 at worst, and was too wide in 7 and too narrow in 2. It lay from 0.27 eV below to 2.61 eV above the 19 measured optical gaps, which excitons can lower, and differed from them by 32% in the median. Spin–orbit coupling was included in 24 of those tests."}, "notes": ["Coordinates of k are in the reciprocal axes of the conventional cell."], "caution": "Some of these results are doubtful; see the notes after them.", "structure": {"origin_choice": 2, "cell": {"a": 3.633, "b": 3.905, "c": 7.53}, "sites": [["Ca", "2a", 0.25, 0.25, 0.1503], ["Ti", "2a", 0.25, 0.25, 0.5926], ["N", "2a", 0.25, 0.25, 0.8362], ["N", "2b", 0.25, 0.75, 0.5248]], "relaxed_in": "r²SCAN", "starting_structure": "a measured one from the Crystallography Open Database"}, "values": {"band_gap_eV": 1.83, "gap_type": "direct, or nearly so", "valence_top_at": "Γ", "conduction_bottom_at": "Γ", "least_direct_gap_eV": 1.83, "numerical_error_eV": 0.25, "quasiparticle_weight_at_valence_top": 0.74, "quasiparticle_weight_at_conduction_bottom": 0.75, "gap_between_the_same_states_in_r²SCAN_eV": 1.09, "gap_between_the_same_states_with_bare_exchange_eV": 10.2}, "ground_state": {"method": "r²SCAN", "program": "dft", "energy_above_hull_meV_per_atom": 0, "band_gap_eV": 1.09, "magnetic_order": "none"}, "notes_on_the_results": {"notes": ["Other k-points, in another valley or along a flat band, lie so near an edge in energy that whether the gap is direct is too close to tell. Taken at face value, the conduction band is about as high at the zone-boundary point k = (0, 0, 0.5) as at Γ.", "On 144 k-points, with the screening and the empty bands cut off at 100 eV, G₀W₀'s gap is an unconverged 1.91 eV between the final edge states. Extrapolating the mesh, from 64 and 144 points, changes that by 0.00 eV. The DFT code's own correction for the incomplete basis, taken from two further runs on that finer mesh, one without it and one with it and with the program's own choice of bands and screening cutoff, changes it by −0.09 eV. The numerical error is about ±0.25 eV, mostly from the basis. The basis's share of that error isn't measured for this crystal, but is taken as 40% of the correction, and at least 0.25 eV.", "The compact d levels of Ti converge very slowly with the basis in GW, so where they form a band edge, the gap rests on the DFT code's correction for that basis, and may be off by a few tenths of an eV. Its accuracy isn't established for Ti, where the error may be larger.", "As is usual, this G₀W₀ takes only the self-energy's diagonal, and linearises the quasiparticle equation. The weights Z are from the runs without the basis correction.", "The DFT code gives the quasiparticle levels and their correction for the basis, and our own scripts extrapolate them in k-points and interpolate them onto a denser mesh of k-points."]}, "run_times": {"this_property": ["G₀W₀@r²SCAN quasiparticle energies with their ground state (8 atoms, 64 k-points, 275 bands, 100 eV screening cutoff): 17 s on 4 vCPUs (AMD EPYC).", "G₀W₀@r²SCAN quasiparticle energies with their ground state (8 atoms, 144 k-points, 275 bands, 100 eV screening cutoff): 19 s on 16 vCPUs (AMD EPYC).", "r²SCAN single point with band energies (8 atoms, 100 k-points, bands at 47 k-points): 6 s on 4 vCPUs (AMD EPYC).", "G₀W₀@r²SCAN quasiparticle energies without the basis correction, with their ground state (8 atoms, 144 k-points, 275 bands, 100 eV screening cutoff): 2.8 min on 4 vCPUs (Intel Xeon).", "G₀W₀@r²SCAN quasiparticle energies with the basis correction, with their ground state (8 atoms, 144 k-points, 182 bands, 100 eV screening cutoff): 3.1 min on 4 vCPUs (Intel Xeon).", "Together these used 30 vCPU-minutes."]}}